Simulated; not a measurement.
{"formula": "MgGaF5", "space_group": "C222_1", "property": "point defect", "of": {"defect": "S on F's site", "site": ["F", "4a", 0.6626, 0, 0]}, "method": {"name": "HSE06 supercell at one k-point, with the atoms held where r²SCAN left them after a search in PBEsol, and corrected for its size", "program": "VASP 6.6.1, with our DFT code for the band gap and the permittivities, and pydefect 0.10.1 for the correction"}, "notes": ["The remaining notes are on the crystal's structure and ground state.", "The gap of a halide in r²SCAN is typically 25 to 35% too narrow, by our tests."], "caution": "Some of these results are doubtful; see the notes after them.", "structure": {"cell": {"a": 4.744, "b": 14.141, "c": 4.575}, "sites": [["Mg", "4b", 0, 0.1887, 0.25], ["Ga", "4b", 0, 0.4083, 0.25], ["F", "4a", 0.6626, 0, 0], ["F", "8c", 0.1716, 0.3026, 0.0338], ["F", "8c", 0.1953, 0.1018, 0.9973]], "relaxed_in": "r²SCAN", "starting_structure": "a calculated one, made by putting other elements into a structure from the Materials Project or the Crystallography Open Database and relaxing it with the learned potential PET-OMat"}, "values": {"host_band_gap_eV": 8.34, "stable_charges": [3, 1, 0, -1], "further_charges_may_be_stable": true, "transition_levels": [{"charges": "+3/+1", "above_valence_band_eV": 2.34, "below_conduction_band_eV": 6.0}, {"charges": "+1/0", "above_valence_band_eV": 3.76, "below_conduction_band_eV": 4.58}, {"charges": "0/-1", "above_valence_band_eV": 5.26, "below_conduction_band_eV": 3.08}]}, "ground_state": {"method": "r²SCAN", "program": "our DFT code", "energy_above_hull_meV_per_atom": 17, "magnetic_order": "none"}, "notes_on_the_results": {"notes": ["Charges from +3 to −1 were calculated, in a supercell of 84 atoms whose images lie 10.0 Å apart. There, at one mean-value k-point, away from Γ, VASP relaxed 17 defect structures with PBEsol, and then, with r²SCAN, the best at each charge that the defect held. A relaxation stops, often at its first step in the second functional, once it is predicted to gain under 4 meV more in the first or 8 meV in the second, and that gain is counted. One that runs out of steps may have up to 50 meV left. The size correction (after Kumagai and Oba) uses a static permittivity of 5.5 to 6.5 by axis. Of three sites it is on the one that is lowest at a charge of −1, by 0.92 and 1.24 eV in PBEsol. Its other charges were started only there, and on another site its levels may differ.", "VASP then ran HSE06 on five of the defect's structures and on the perfect cell, with the atoms held. Those are the states that were stable in r²SCAN or might become so, and the hybrid hasn't tested any other charge. The valence-band top is the perfect cell's highest level, moved by r²SCAN's step from its k-point to the true top, and the gap of 8.3 eV is HSE06's by our DFT code.", "As the Fermi level rises through the gap, the defect's charge goes from +3 to +1, then 0, then −1. (+3/+1) lies 2.34 eV above the valence-band top and 6.00 eV below the conduction-band bottom. It takes more than one electron at once, but there the charge +2 lies 0.00 eV higher, so near that a negative U isn't shown. (+1/0) lies 3.76 eV above the valence-band top and 4.58 eV below the conduction-band bottom. (0/−1) lies 5.26 eV above the valence-band top and 3.08 eV below the conduction-band bottom.", "Counting from the valence-band top, the study from r²SCAN's energies, in the same gap, has (+3/+2) at 1.98 eV; (+2/+1) at 2.40 eV; (+1/0) at 3.54 eV; (0/−1) at 5.30 eV.", "At a charge of −1, it has 2 Ga at 2.15 Å, where F had 2 Ga at 1.89 Å, and lies 0.5 Å off the site. At a charge of 0, with one unpaired electron and 82% of the atoms' spin on one S, it has 2 Ga at 2.24 Å and 4 F at 2.69 Å, where F had 2 Ga at 1.89 Å and 2 F at 2.80 Å, and lies 0.5 Å off the site. At a charge of +1, it has 1 F at 1.77 Å, where F had 2 Ga at 1.89 Å (of which 2 Ga are now 2.32 Å away), and lies 0.5 Å off the site, and one F atom has moved 0.8 Å towards the defect's site. At a charge of +3, it has 2 F at 1.58 to 1.63 Å, where F had 2 Ga at 1.89 Å (of which 2 Ga are now 2.40 to 2.66 Å away), and lies 0.5 Å off the site, and 2 F atoms have moved 0.9 to 1.0 Å towards the defect's site.", "At a charge of +3, HSE06 leaves a force of 0.8 eV/Å, net of any in the perfect cell, on an atom, so that state might gain up to some tenths of an eV by relaxing.", "No charge more positive than +3 was calculated, though it may reach one, so a level may be missing. Only the nearest neighbours are listed, so longer bonds may be left out.", "HSE06 often makes so wide a gap too narrow, by a few tenths of an eV or, in the widest, by over 2 eV, so levels may lie further from one edge or both than is given, and one just inside the true gap may be missed."], "on_the_method": {"known_error": "Only two deep acceptors' levels were checked, which were 0.06 and 0.13 eV deeper than measured."}}, "run_times": {"this_property": ["Our DFT code, r²SCAN single point (14 atoms, 75 k-points): 11 s on 4 vCPUs (Intel Xeon).", "Our DFT code, HSE06 single point (14 atoms, 36 k-points): 16 s on 16 vCPUs (AMD EPYC).", "Our DFT code, r²SCAN single point with band energies (14 atoms, 144 k-points, bands at 4 k-points): 12 s on 4 vCPUs (AMD EPYC).", "Our DFT code, r²SCAN DFPT Γ-point phonons, permittivity and Born charges with their ground state (14 atoms, 75 k-points, further k-points of its own for the field's response): 27 s on 16 vCPUs (AMD EPYC).", "pydefect, finite-size charge corrections, 22 runs: 2 to 3 s each on 4 vCPUs (AMD EPYC), summing to 62 s.", "Its runs, timed or not, include those on the perfect crystal, and the semilocal search for the defect's structures."]}}